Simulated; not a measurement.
{"formula": "LaCuF6", "space_group": "R-3", "property": "infrared spectrum", "method": {"name": "r²SCAN, from the harmonic vibrations at Γ and the Born charges, with those charges from Berry phases, and with the electronic permittivity in HSE06", "program": "dft", "known_error": "In our tests of r²SCAN on 200 measured infrared and Raman lines of 41 crystals, half of the frequencies were within 1.6% and nine in ten within 7%, soft ones worst, but no intensity was compared with a measurement; none of those tests was on a magnet."}, "notes": ["In our tests HSE06's electronic permittivity was 5% below the measured one in MnO, and 7 to 25% below PBEsol+U's in four oxides.", "By symmetry, the optical modes are 3Ag + 3Eg, seen in Raman spectra alone; and 4Au + 4Eu, seen in infrared spectra alone.", "Only a few kinds of bond are examined in naming a mode's motion, so it may also stretch others.", "The lines are at their harmonic, transverse frequencies. Stability away from Γ wasn't calculated. Intensities are areas, averaged over directions and for a mole of the formula as it's written. A relative one has the largest as 100, and is null where symmetry forbids the line. Brackets give the direction of the field that is absorbed. Only the main shares of the kinetic energy are given.", "The remaining notes are on the crystal's structure and ground state.", "r²SCAN can choose the wrong magnetic order, or give one to a crystal that really has none."], "caution": "The crystal's structure or ground state is in some doubt; see the notes after the results.", "values": {"infrared_active_lines": 8, "strongest_line_cm-1": 467, "its_intensity_km_per_mol": 960, "total_intensity_km_per_mol": 2579, "highest_polar_longitudinal_frequency_cm-1": 587, "lines": [{"frequency_cm-1": 101, "symmetry": "Au (∥ c)", "relative_intensity": 11, "raman_active": false, "kinetic_energy": "F 57%, La 38%"}, {"frequency_cm-1": 115, "symmetry": "Eu (⊥ c)", "relative_intensity": 24, "raman_active": false, "kinetic_energy": "F 51%, La 40%"}, {"frequency_cm-1": 121, "symmetry": "Eg", "relative_intensity": null, "raman_active": true, "kinetic_energy": "F 100%", "motion": "turns CuF₆ groups"}, {"frequency_cm-1": 187, "symmetry": "Eu (⊥ c)", "relative_intensity": 8, "raman_active": false, "kinetic_energy": "F 79%", "motion": "bends CuF₆ groups"}, {"frequency_cm-1": 206, "symmetry": "Ag", "relative_intensity": null, "raman_active": true, "kinetic_energy": "F 100%", "motion": "turns CuF₆ groups"}, {"frequency_cm-1": 251, "symmetry": "Au (∥ c)", "relative_intensity": 20, "raman_active": false, "kinetic_energy": "F 87%", "motion": "bends CuF₆ groups"}, {"frequency_cm-1": 273, "symmetry": "Ag", "relative_intensity": null, "raman_active": true, "kinetic_energy": "F 100%", "motion": "bends CuF₆ groups"}, {"frequency_cm-1": 281, "symmetry": "Eg", "relative_intensity": null, "raman_active": true, "kinetic_energy": "F 100%", "motion": "bends CuF₆ groups"}, {"frequency_cm-1": 286, "symmetry": "Au (∥ c)", "relative_intensity": 10, "raman_active": false, "kinetic_energy": "F 56%, Cu 30%", "motion": "bends CuF₆ groups"}, {"frequency_cm-1": 312, "symmetry": "Eu (⊥ c)", "relative_intensity": 34, "raman_active": false, "kinetic_energy": "F 68%, Cu 26%", "motion": "bends CuF₆ groups"}, {"frequency_cm-1": 418, "symmetry": "Eg", "relative_intensity": null, "raman_active": true, "kinetic_energy": "F 100%", "motion": "stretches Cu–F antisymmetrically"}, {"frequency_cm-1": 467, "symmetry": "Eu (⊥ c)", "relative_intensity": 100, "raman_active": false, "kinetic_energy": "F 66%, Cu 34%", "motion": "stretches Cu–F antisymmetrically"}, {"frequency_cm-1": 477, "symmetry": "Au (∥ c)", "relative_intensity": 61, "raman_active": false, "kinetic_energy": "F 64%, Cu 36%", "motion": "stretches Cu–F antisymmetrically"}, {"frequency_cm-1": 545, "symmetry": "Ag", "relative_intensity": null, "raman_active": true, "kinetic_energy": "F 100%", "motion": "stretches Cu–F symmetrically"}]}, "structure": {"cell": {"a": 5.213, "c": 14.712}, "sites": [["La", "3a", 0, 0, 0], ["Cu", "3b", 0, 0, 0.5], ["F", "18f", -0.021, 0.2811, 0.5752]], "relaxed_in": "r²SCAN", "starting_structure": "a calculated one from the Alexandria database"}, "ground_state": {"method": "r²SCAN", "program": "dft", "energy_above_hull_meV_per_atom": 79, "magnetic_order": "antiferromagnetic"}, "notes_on_the_results": {"notes": ["The Born charges, as means over directions and each element's atoms, are 4.40 for La, 2.62 for Cu and −1.17 for F. A line's dipole needn't follow from the mean Born charges, since their principal values run from −2.29 to −0.54 for F.", "The remaining notes are on the crystal's structure and ground state.", "Without a U, the gap in r²SCAN of a compound with moments on an open d shell can be several times too narrow."]}, "run_times": {"this_property": ["r²SCAN finite-difference Γ-point phonons with their ground state (16 atoms, 75 k-points, spin-polarised): 2.4 min on 16 vCPUs (Intel Xeon).", "r²SCAN single point with Berry-phase polarisation, 9 runs (16 atoms, 6×6×6 k-mesh, spin-polarised): 11 to 79 s each on 16 vCPUs, summing to 7.3 min.", "HSE06 single point (16 atoms, 25 k-points, spin-polarised): 34 s on 16 vCPUs (Intel Xeon).", "HSE06 DFPT permittivity and Born charges with their ground state (16 atoms, 25 k-points, further k-points of its own for the field's response, spin-polarised): 1.7 min on 32 vCPUs (Intel Xeon).", "Together these used 3.6 vCPU-hours."]}}